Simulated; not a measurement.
{"series": "Competing phases: a (101) superlattice of rutile TiO₂ and another oxide, with 2 and 2 planes of cations in turn, stress-free", "what_changes": "that oxide", "about": "These values are gathered from the members' own records, and the series may have further members that aren't given here. A pair of members is compared in the methods that have both. The methods disagree on it if two put it in opposite orders, each by more than any stated margin, and it's otherwise too close to tell if one is within that margin. Signs are counted likewise. A percentage is null where the mean size is within the margin. Agreement between methods doesn't show that they're right.", "quantities": [{"quantity": "its energy over the compounds into which it could split, in meV per formula unit", "methods_and_checks": ["DFT in VASP at 0 K, in small ordered cells, from structures that the learned potential PET-MAD proposed. Each functional has its own relaxations, but for HSE06, which is on the r²SCAN+rVV10 structures. For such cells it has no check against measurements."], "members": [{"member": "GeO₂", "r²SCAN+rVV10": 61.7, "PBEsol": 54.5, "LDA": 60.1, "HSE06": 62.6}, {"member": "SnO₂", "r²SCAN+rVV10": 58.9, "PBEsol": 58.8, "LDA": 69.2, "HSE06": 55.6}], "agreement": {"margin": 1.5, "all methods": {"on_each_member's_sign": {"agree": 2, "disagree": 0}, "on_each_pair's_order": {"agree": 0, "disagree": 1}}, "PBEsol against r²SCAN+rVV10": {"on_each_member's_sign": {"agree": 2, "disagree": 0}, "on_each_pair's_order": {"agree": 0, "disagree": 1}, "mean_difference": -3.65, "mean_absolute_difference_as_percent_of_the_mean_size": 6.1, "mean_absolute_difference_in_changes_between_members_as_percent_of_their_mean_size": 253.6}, "LDA against r²SCAN+rVV10": {"on_each_member's_sign": {"agree": 2, "disagree": 0}, "on_each_pair's_order": {"agree": 0, "disagree": 1}, "mean_difference": 4.35, "mean_absolute_difference_as_percent_of_the_mean_size": 9.9, "mean_absolute_difference_in_changes_between_members_as_percent_of_their_mean_size": 425.0}, "HSE06 against r²SCAN+rVV10": {"on_each_member's_sign": {"agree": 2, "disagree": 0}, "on_each_pair's_order": {"agree": 1, "disagree": 0}, "mean_difference": -1.2, "mean_absolute_difference_as_percent_of_the_mean_size": 3.5, "mean_absolute_difference_in_changes_between_members_as_percent_of_their_mean_size": 150.0}}}]}